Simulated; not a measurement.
{"material": "amorphous SiO₂/largely crystalline HfO₂ with an oxide layer of 75% Tl and 25% Al", "family": "dipole layers between amorphous silica and largely crystalline hafnia", "design": {"dopant": "Al", "codopant": "Tl", "share": 75}, "added_cations_1e14_per_cm2": {"Al": 1.81, "Tl": 5.44}, "method": "Learned potentials made this structure. NEP89 quenched the two films, and PET-MAD relaxed them, and then, with every mass set to 25 u, melted the middle of the stack at 5000 K, held it at 3200 K for 4.5 ps, cooled it to 1400 K in 9 ps and then to 100 K, and relaxed it. r²SCAN at 500 eV (PAW, Γ point, dipole correction) then relaxed it for up to 12 steps, towards 0.12 eV/Å. Atoms tagged 0 stayed where the potentials put them, and those tagged 2 moved as one body. The undoped stacks' and crystalline oxides' values were calculated beforehand in the DFT code, with the same PAW files. A threshold shift is the vacuum step of a blank, which is the same stack with a layer of HfO₂, less this stack's.", "check_against_measurements": "This method missed its check: for six elements, differences between mean shifts were 0.32 V off, where 0.25 was allowed and predicting no change gives 0.44. That supports a large change's direction, and not its size. The other quantities are unchecked. Measured with Al alone, in other stacks: +40 mV for each 10¹⁴/cm² (Suarez-Segovia et al., IEEE Electron Device Letters), and +0.12 V for 0.56 nm of its oxide (Zheng et al., IEEE Transactions on Electron Devices, 2022). No measured shift was compared for Tl.", "limits": "There is no silicon channel, gate metal or fixed charge, and the layer was put at the interface by hand. The potentials have no explicit long-range electrostatics. PET-MAD's energies favour large dipoles more than r²SCAN's do, so it probably exaggerates differences between layers. The slab's free faces can set its gap. The melt's height is fixed by an assumed volume for each oxide, which the added thickness mostly repeats.", "note": "This is one small glass. Its step scatters from glass to glass by 0.6 to 1.2 V, depending on the layer, so only the mean of many is a prediction. A state's shares are as the DFT code divides it among the atoms, and another division would give other shares.", "zero_of_the_shifts": "The blank only adds HfO₂ to HfO₂, which should shift nothing, yet its vacuum step lies 0.26 ± 0.05 V from that of the stack with no layer, for an unknown cause. So the zero of these shifts is unsure by about that much, and those from the blank were mostly more negative than the measured ones.", "threshold_shift_of_all_cells_V": {"mean": -1.077, "standard_error": 0.091, "cells": 123, "mean_from_the_stack_with_no_layer": -0.815}, "r2SCAN": {"vacuum_step_hafnia_less_silica_eV": -0.235, "slab_gap_eV": 2.654, "highest_filled_state_shares": {"O": 0.6, "Si": 0.0, "Hf": 0.05, "Tl": 0.35, "Al": 0.0}, "lowest_empty_state_shares": {"O": 0.31, "Si": 0.02, "Hf": 0.03, "Tl": 0.63, "Al": 0.0}, "threshold_shift_V": -1.623, "largest_force_left_eV_per_angstrom": 0.053, "dopants": {"Al": {"effective_coordination_number": 4.35, "oxygen_bond_angstrom": 1.8, "share_of_its_oxygens_on_Si": 0.56, "share_of_its_oxygens_on_Hf": 0.56}, "Tl": {"effective_coordination_number": 3.43, "oxygen_bond_angstrom": 2.623, "share_of_its_oxygens_on_Si": 0.48, "share_of_its_oxygens_on_Hf": 0.67}}, "Si_O_Si_bridges": 44, "oxygens_on_one_Si": 8, "O_O_bonds": 0}, "structure_from_the_learned_potentials": {"cell_angstrom": [10.5, 10.5, 29.0], "elements": "O O Si O Si O O O O O Si Si O O O O O O O Si O O Si O O O O O Si O O O O Si O Si O Si O O Si O O O Si O O O Si O Si Si Si Si Si O O O O O O O O O Si Si Si Si O Si O Si Hf O O O Hf Hf O O O O O O Hf Hf O O O O O O O O O O O O O O O Hf Hf O O Hf Hf O O Hf Hf O O O Hf O O Hf Hf Hf O Hf O O O O O Hf O O Hf Hf O Hf O O O O Hf Hf O O Hf Hf O O Tl Al O O O Al Tl Tl Tl Tl O Tl", "tags": "00010011011110000011101100110101000001010110010010111111110011111000000011221221212122212111122122222211211112222122112211212112221121111212111211111111111111", "positions_angstrom": [[3.497, 2.172, 6.262], [4.709, 10.22, 8.589], [0.591, 2.062, 8.624], [7.369, 2.522, 9.242], [2.102, 1.363, 6.272], [1.678, 7.81, 5.164], [0.804, 2.187, 10.23], [2.912, 3.546, 11.332], [9.574, 1.588, 8.28], [8.629, 0.608, 10.533], [6.825, 3.943, 9.706], [8.732, 5.591, 11.597], [5.444, 3.816, 10.569], [1.025, 2.388, 5.606], [9.637, 4.157, 6.355], [4.038, 8.484, 5.816], [7.383, 0.137, 8.231], [5.687, 0.768, 6.422], [4.116, 6.077, 10.93], [3.973, 4.452, 10.518], [0.639, 10.357, 15.157], [10.448, 8.305, 8.897], [4.535, 1.008, 9.564], [7.943, 4.5, 10.708], [1.365, 6.654, 7.544], [8.922, 6.267, 7.975], [7.909, 8.01, 9.775], [2.285, 7.516, 9.788], [2.509, 8.99, 5.922], [8.261, 7.673, 16.372], [2.26, 10.498, 5.397], [3.083, 1.155, 10.206], [4.19, 7.248, 8.192], [8.236, 1.189, 9.099], [9.948, 6.637, 5.629], [6.011, 10.142, 7.563], [7.526, 5.428, 5.935], [3.522, 6.501, 9.433], [5.747, 3.474, 6.336], [5.7, 8.975, 15.415], [4.978, 2.168, 6.876], [7.577, 6.696, 12.038], [9.744, 6.359, 10.519], [4.911, 2.234, 8.519], [9.001, 5.64, 6.483], [1.493, 9.133, 13.236], [5.216, 6.1, 6.296], [1.629, 1.094, 7.82], [2.148, 2.085, 11.156], [0.963, 3.523, 7.984], [7.548, 8.167, 11.372], [9.249, 7.24, 9.227], [5.801, 10.444, 12.197], [4.628, 10.142, 15.07], [1.67, 9.064, 14.862], [3.357, 4.902, 9.05], [8.71, 9.057, 12.089], [1.883, 1.469, 12.595], [6.573, 4.87, 8.389], [2.074, 9.091, 7.474], [7.19, 0.586, 12.761], [5.466, 0.834, 10.884], [6.583, 5.132, 18.171], [4.763, 10.467, 13.431], [8.627, 0.188, 12.084], [6.244, 4.941, 6.782], [4.938, 7.596, 6.824], [1.471, 7.997, 8.47], [6.199, 8.6, 7.096], [1.042, 6.544, 5.945], [1.518, 5.007, 5.662], [0.704, 3.779, 6.381], [10.022, 9.124, 19.739], [6.539, 2.304, 18.096], [6.426, 6.541, 22.021], [9.926, 4.018, 21.831], [6.456, 3.73, 19.703], [8.176, 5.426, 22.313], [8.171, 9.305, 23.767], [8.165, 2.582, 20.081], [6.426, 4.016, 21.829], [4.712, 2.567, 19.928], [2.925, 6.54, 22.022], [8.145, 7.909, 19.847], [4.675, 5.426, 22.313], [1.174, 0.178, 22.299], [8.178, 6.866, 23.833], [6.493, 10.185, 18.068], [9.924, 1.297, 22.013], [3.097, 0.029, 18.108], [1.442, 7.983, 19.611], [8.151, 10.196, 16.041], [4.748, 5.142, 20.065], [4.673, 9.306, 23.771], [4.675, 6.865, 23.836], [1.26, 2.866, 19.521], [6.422, 9.269, 21.817], [4.673, 4.052, 23.782], [9.925, 6.543, 22.011], [4.673, 1.61, 23.828], [9.926, 9.272, 21.815], [6.426, 8.015, 23.404], [4.845, 6.278, 18.208], [4.777, 10.435, 20.134], [2.925, 9.266, 21.817], [8.194, 6.485, 18.438], [9.905, 3.709, 19.622], [3.583, 2.898, 17.778], [9.497, 2.533, 17.964], [1.174, 5.426, 22.312], [9.926, 8.014, 23.398], [1.176, 4.052, 23.784], [1.174, 1.609, 23.83], [2.829, 5.458, 18.264], [2.925, 8.015, 23.404], [2.924, 1.293, 22.012], [6.423, 7.682, 17.983], [4.702, 1.266, 18.214], [9.925, 2.759, 23.411], [6.425, 2.759, 23.409], [8.214, 10.4, 20.162], [9.764, 9.038, 16.46], [8.174, 4.052, 23.785], [9.904, 5.217, 18.126], [2.923, 4.016, 21.828], [4.525, 6.079, 16.314], [9.805, 10.266, 18.076], [4.673, 0.177, 22.297], [1.17, 6.865, 23.833], [6.424, 1.293, 22.015], [8.184, 1.193, 18.557], [3.045, 3.764, 19.598], [8.174, 1.61, 23.832], [2.91, 9.412, 19.702], [1.116, 10.39, 20.226], [8.208, 5.177, 20.126], [1.018, 5.279, 20.216], [1.174, 9.305, 23.77], [1.073, 6.329, 18.591], [8.175, 0.18, 22.298], [4.86, 0.934, 15.997], [6.131, 8.924, 11.653], [6.296, 8.974, 19.694], [2.925, 2.759, 23.407], [9.758, 0.84, 12.949], [3.191, 9.387, 15.259], [7.309, 1.835, 15.232], [0.83, 0.317, 13.35], [4.417, 7.967, 19.41], [0.938, 7.909, 15.711], [10.026, 7.736, 18.125], [6.926, 8.952, 16.657], [1.331, 6.507, 12.464], [3.44, 4.012, 15.624], [4.964, 6.886, 14.172], [9.08, 4.966, 15.173], [9.589, 5.107, 12.829], [1.233, 1.798, 17.11]]}, "structure_after_r2SCAN": {"cell_angstrom": [10.5, 10.5, 29.0], "elements": "O O Si O Si O O O O O Si Si O O O O O O O Si O O Si O O O O O Si O O O O Si O Si O Si O O Si O O O Si O O O Si O Si Si Si Si Si O O O O O O O O O Si Si Si Si O Si O Si Hf O O O Hf Hf O O O O O O Hf Hf O O O O O O O O O O O O O O O Hf Hf O O Hf Hf O O Hf Hf O O O Hf O O Hf Hf Hf O Hf O O O O O Hf O O Hf Hf O Hf O O O O Hf Hf O O Hf Hf O O Tl Al O O O Al Tl Tl Tl Tl O Tl", "tags": "00010011011110000011101100110101000001010110010010111111110011111000000011221221212122212111122122222211211112222122112211212112221121111212111211111111111111", "positions_angstrom": [[3.497, 2.172, 6.262], [4.709, 10.22, 8.589], [0.591, 2.062, 8.624], [7.377, 2.52, 9.247], [2.102, 1.363, 6.272], [1.678, 7.81, 5.164], [0.846, 2.191, 10.221], [2.945, 3.594, 11.284], [9.574, 1.588, 8.28], [8.709, 0.556, 10.482], [6.859, 3.952, 9.709], [8.755, 5.599, 11.59], [5.482, 3.838, 10.572], [1.025, 2.388, 5.606], [9.637, 4.157, 6.355], [4.038, 8.484, 5.816], [7.383, 0.137, 8.231], [5.687, 0.768, 6.422], [4.165, 6.104, 10.907], [4.021, 4.486, 10.493], [1.032, 10.395, 15.054], [10.448, 8.305, 8.897], [4.567, 1.012, 9.561], [7.995, 4.485, 10.699], [1.365, 6.654, 7.544], [8.922, 6.267, 7.975], [7.903, 7.995, 9.72], [2.286, 7.519, 9.783], [2.509, 8.99, 5.922], [8.693, 7.817, 16.152], [2.26, 10.498, 5.397], [3.128, 1.16, 10.214], [4.19, 7.248, 8.192], [8.236, 1.189, 9.099], [9.948, 6.637, 5.629], [6.011, 10.142, 7.563], [7.526, 5.428, 5.935], [3.523, 6.517, 9.436], [5.747, 3.474, 6.336], [6.112, 9.138, 15.218], [4.978, 2.168, 6.876], [7.554, 6.68, 11.976], [9.757, 6.365, 10.509], [4.911, 2.234, 8.519], [9.001, 5.64, 6.483], [1.875, 9.179, 13.139], [5.216, 6.1, 6.296], [1.629, 1.094, 7.82], [2.204, 2.13, 11.13], [0.963, 3.523, 7.984], [7.569, 8.152, 11.315], [9.26, 7.236, 9.221], [5.935, 10.502, 12.125], [4.967, 10.256, 14.977], [2.084, 9.104, 14.758], [3.391, 4.921, 9.028], [8.78, 8.977, 12.021], [1.999, 1.567, 12.591], [6.573, 4.87, 8.389], [2.074, 9.091, 7.474], [7.351, 0.581, 12.685], [5.571, 0.888, 10.823], [7.076, 5.331, 17.989], [4.903, 10.586, 13.344], [8.768, 0.107, 12.025], [6.244, 4.941, 6.782], [4.938, 7.596, 6.824], [1.471, 7.997, 8.47], [6.199, 8.6, 7.096], [1.042, 6.544, 5.945], [1.518, 5.007, 5.662], [0.704, 3.779, 6.381], [10.514, 9.352, 19.536], [7.013, 2.505, 17.872], [6.927, 6.758, 21.8], [10.427, 4.235, 21.611], [6.938, 3.918, 19.5], [8.677, 5.642, 22.093], [8.673, 9.522, 23.546], [8.654, 2.792, 19.86], [6.927, 4.233, 21.609], [5.187, 2.787, 19.732], [3.426, 6.757, 21.802], [8.609, 8.124, 19.684], [5.176, 5.643, 22.092], [1.675, 0.395, 22.078], [8.68, 7.083, 23.613], [6.967, 10.381, 17.845], [10.426, 1.514, 21.792], [3.573, 0.244, 17.914], [1.948, 8.206, 19.298], [8.598, 10.349, 15.838], [5.231, 5.36, 19.844], [5.174, 9.523, 23.55], [5.177, 7.082, 23.616], [1.751, 3.08, 19.308], [6.924, 9.486, 21.597], [5.175, 4.269, 23.562], [10.427, 6.76, 21.791], [5.174, 1.827, 23.607], [10.427, 9.489, 21.595], [6.927, 8.232, 23.183], [5.345, 6.479, 18.018], [5.274, 10.658, 19.914], [3.426, 9.483, 21.596], [8.673, 6.695, 18.293], [10.397, 3.92, 19.394], [4.069, 3.116, 17.58], [9.983, 2.74, 17.747], [1.675, 5.643, 22.091], [10.427, 8.23, 23.178], [1.677, 4.269, 23.563], [1.676, 1.826, 23.609], [3.32, 5.678, 18.001], [3.426, 8.232, 23.184], [3.426, 1.51, 21.791], [6.913, 7.88, 17.803], [5.179, 1.464, 18.042], [10.426, 2.976, 23.191], [6.926, 2.976, 23.189], [8.707, 10.62, 19.941], [10.181, 9.191, 16.293], [8.675, 4.269, 23.565], [10.381, 5.419, 17.884], [3.425, 4.233, 21.608], [5.124, 6.211, 16.107], [10.273, 10.468, 17.861], [5.175, 0.394, 22.077], [1.672, 7.082, 23.613], [6.926, 1.51, 21.795], [8.672, 1.404, 18.335], [3.519, 3.998, 19.388], [8.676, 1.827, 23.611], [3.4, 9.61, 19.497], [1.604, 10.592, 20.004], [8.721, 5.383, 19.92], [1.525, 5.516, 19.964], [1.675, 9.522, 23.549], [1.551, 6.538, 18.319], [8.676, 0.396, 22.078], [5.244, 1.074, 15.847], [6.193, 8.973, 11.575], [6.787, 9.196, 19.49], [3.426, 2.976, 23.187], [9.967, 0.67, 12.849], [3.571, 9.443, 15.244], [7.582, 1.975, 15.051], [1.072, 0.294, 13.273], [4.907, 8.182, 19.192], [1.36, 7.938, 15.595], [10.446, 7.931, 17.966], [7.365, 9.118, 16.444], [1.347, 6.404, 12.604], [3.765, 4.285, 15.53], [5.125, 7.073, 13.972], [8.929, 5.199, 15.241], [9.596, 5.156, 12.843], [1.723, 1.927, 16.92]]}, "run_times": ["melt and quench of 2 cells with the learned potential PET-MAD, 64 runs (158 atoms): 2,006 to 5,754 s each on 4 vCPUs (AMD EPYC, Intel Xeon).", "r²SCAN relaxation, 123 runs (158 atoms): 98 to 1,261 s each on 16 vCPUs (AMD EPYC, Intel Xeon).", "HSE06 single point, 4 runs (158 atoms): 378 to 661 s each on 16 vCPUs (AMD EPYC, Intel Xeon)."]}